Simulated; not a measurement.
{"formula": "C14H12CoN4O5", "space_group": "C2/m", "property": "refractive index and optical absorption", "method": {"name": "r²SCAN+rVV10 by independent particles, moved to HSE06's gap, without excitons, local fields, phonons or spin–orbit coupling", "program": "dft", "known_error": "We have no test on magnets, and in our tests on 54 other crystals with direct gaps over 1.2 eV, it missed the refractive index measured below the gap by 3% on average."}, "notes": ["The onsets share the error of HSE06's gap. In our tests on 44 magnetic insulators of 3d metals, HSE06 missed the measured gap, mostly an edge of absorption, by 0.7 eV on average, and was usually too wide.", "The remaining notes are on the crystal's structure and ground state.", "r²SCAN makes azides too stable beside N₂. So an azide can seem stable though the real one would release energy by giving off N₂.", "Without a U, the gap in r²SCAN+rVV10 of a compound with moments on an open d shell can be several times too narrow.", "r²SCAN+rVV10 can choose the wrong magnetic order, or give one to a crystal that really has none."], "caution": "Some of these results are doubtful; see the notes after them.", "structure": {"cell": {"a": 26.124, "b": 7.227, "c": 7.58, "beta": 97.69}, "sites": [["Co", "4e", 0.25, 0.25, 0], ["C", "4i", 0.0069, 0, 0.2586], ["C", "4i", 0.0625, 0, 0.3251], ["C", "4i", 0.0978, 0, 0.8913], ["C", "4i", 0.1533, 0, 0.9747], ["C", "4i", 0.2254, 0, 0.4657], ["C", "4i", 0.2383, 0, 0.6689], ["C", "8j", 0.0202, 0.1661, 0.778], ["C", "8j", 0.0717, 0.1664, 0.8514], ["C", "8j", 0.0907, 0.1649, 0.3542], ["C", "8j", 0.1433, 0.1617, 0.4002], ["O", "4i", 0.3668, 0, 0.8516], ["O", "8j", 0.1746, 0.1557, 1.0071], ["O", "8j", 0.2421, 0.1558, 0.7419], ["N", "4i", 0.1691, 0, 0.4201], ["N", "4i", 0.2818, 0, 0.0958], ["N", "4i", 0.3164, 0, 0.2173], ["N", "4i", 0.3493, 0, 0.3347], ["H", "8j", 0.001, 0.2978, 0.7517], ["H", "8j", 0.0732, 0.2998, 0.3353], ["H", "8j", 0.0918, 0.2962, 0.8795], ["H", "8j", 0.1495, 0.3939, 0.1005], ["H", "8j", 0.166, 0.2866, 0.4184], ["H", "8j", 0.2401, 0.1235, 0.4074]], "relaxed_in": "r²SCAN+rVV10", "starting_structure": "a measured one from the Crystallography Open Database"}, "values": {"refractive_index_at_long_wavelengths": 1.83, "electronic_permittivity": 3.35, "refractive_index_at_589_nm": 1.97, "refractive_index_at_589_nm_by_polarisation": {"at 22° from c": 1.58, "along b": 1.91, "at 29° from a": 2.33}, "birefringence_at_long_wavelengths": 0.559, "birefringence_at_589_nm": 0.755, "abbe_number": null, "onset_of_direct_absorption_at_1_per_μm_eV": 2.27, "onset_above_band_gap_eV": 0.16, "onset_of_direct_absorption_at_10_per_μm_eV": 4.36, "direct_absorption_at_589_nm_per_μm": 0, "efficiency_of_an_ideal_solar_cell_0.5_μm_thick_by_direct_absorption_percent": 16.3}, "ground_state": {"method": "r²SCAN+rVV10", "program": "dft", "energy_above_hull_meV_per_atom": 243, "magnetic_order": "ferromagnetic", "kind_of_order_is_decided_in_this_method": false}, "notes_on_the_results": {"notes": ["Every transition is moved up by 1.44 eV, which makes the least direct gap 2.12 eV, as in HSE06. That is also its band gap.", "The transition across r²SCAN+rVV10's least direct gap, at Γ, is forbidden or nearly so: its Kane energy 2|p|²/m is under 0.01 eV. The first transition at that point whose mean Kane energy is 1 eV or more lies 2.23 eV higher.", "Some polarisation reaches 1 per μm at 2.14 eV, and at 2.52 eV all of them do, a spread of 0.38 eV. The first polarisation lies along b and the last at 22° from c, 90° apart. In between, the strongest absorption falls back to 1.2 per μm, at 2.21 eV.", "Up to 9 eV, the mean ε₂, smoothed by 0.1 eV, has 6 peaks, of which the lowest in energy and the most prominent are 0.73 at 2.6 eV, 4.5 at 4.5 eV, 3.6 at 4.9 eV and 4.0 at 6.9 eV.", "The mean index rises by 0.0193 from 656 to 486 nm, for an Abbe number of 50.2, which doesn't count, since the crystal absorbs at or near those wavelengths.", "Sunlight (AM1.5G) offers 12.2 mA/cm² above the band gap of 2.12 eV, of which a film 500 nm thick on a mirror, with no reflection at its front, absorbs 9.8. With only the radiative loss of a perfect absorber with that gap, a film's efficiency would be 16.3%. That is as uncertain as the absorption near the edge.", "The shift exceeds the gap that it corrects, so the strength of the absorption near the edge is uncertain. Where that absorption is strong, the index is uncertain too, even at long wavelengths. In a magnet one shift for all transitions is crude, and those within an ion's own shell, which colour many such crystals, are missing. Local fields would lower the index and the absorption most for light polarised perpendicular to its layers. In our tests on four layered semiconductors, that index less the one within the layers was 0.2 to 0.6 too high, so a large birefringence may be half the real one, and a small one many times too small or of the wrong sign.", "The remaining notes are on the crystal's structure and ground state.", "Its volume ends 6% smaller than in the measured structure from which it began. The calculation leaves out thermal and zero-point expansion.", "The magnetic order is undecided, since the lowest states are too close to rank with confidence."]}, "run_times": {"this_property": ["HSE06 single point with band energies (72 atoms, 15 k-points, bands at 5 k-points, spin-polarised): 2.5 min on 32 vCPUs (AMD EPYC).", "r²SCAN+rVV10 single point with independent-particle optics (72 atoms, 64 k-points, 321 bands, k·p interpolation between the k-points, spin-polarised): 3.2 min on 16 vCPUs (AMD EPYC).", "r²SCAN+rVV10 single point with independent-particle optics (72 atoms, 64 k-points, 1 k-point for the optics, 96 empty bands, spin-polarised): 3.3 min on 16 vCPUs (AMD EPYC).", "Together these used 3.1 vCPU-hours."]}}